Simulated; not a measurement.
{"material": "amorphous SiO₂/largely crystalline HfO₂ with an oxide layer of 75% Al and 25% Ce", "family": "dipole layers between amorphous silica and largely crystalline hafnia", "design": {"dopant": "Al", "codopant": "Ce", "share": 25}, "added_cations_1e14_per_cm2": {"Al": 5.44, "Ce": 1.81}, "method": "Learned potentials made this structure. NEP89 quenched the two films, and PET-MAD relaxed them, and then, with every mass set to 25 u, melted the middle of the stack at 5000 K, held it at 3200 K for 4.5 ps, cooled it to 1400 K in 9 ps and then to 100 K, and relaxed it. r²SCAN at 500 eV (PAW, Γ point, dipole correction) then relaxed it for up to 12 steps, towards 0.12 eV/Å. Atoms tagged 0 stayed where the potentials put them, and those tagged 2 moved as one body. The undoped stacks' and crystalline oxides' values were calculated beforehand in the DFT code, with the same PAW files. A threshold shift is the vacuum step of a blank, which is the same stack with a layer of HfO₂, less this stack's.", "check_against_measurements": "This method missed its check: for six elements, differences between mean shifts were 0.32 V off, where 0.25 was allowed and predicting no change gives 0.44. That supports a large change's direction, and not its size. The other quantities are unchecked. Measured with Al alone, in other stacks: +40 mV for each 10¹⁴/cm² (Suarez-Segovia et al., IEEE Electron Device Letters), and +0.12 V for 0.56 nm of its oxide (Zheng et al., IEEE Transactions on Electron Devices, 2022). No measured shift was compared for Ce.", "limits": "There is no silicon channel, gate metal or fixed charge, and the layer was put at the interface by hand. The potentials have no explicit long-range electrostatics. PET-MAD's energies favour large dipoles more than r²SCAN's do, so it probably exaggerates differences between layers. The slab's free faces can set its gap. The melt's height is fixed by an assumed volume for each oxide, which the added thickness mostly repeats.", "note": "This is one small glass. Its step scatters from glass to glass by 0.6 to 1.2 V, depending on the layer, so only the mean of many is a prediction. A state's shares are as the DFT code divides it among the atoms, and another division would give other shares.", "zero_of_the_shifts": "The blank only adds HfO₂ to HfO₂, which should shift nothing, yet its vacuum step lies 0.26 ± 0.05 V from that of the stack with no layer, for an unknown cause. So the zero of these shifts is unsure by about that much, and those from the blank were mostly more negative than the measured ones. This layer's mean shift is negative from the blank and positive from the stack with no layer, so the calculation doesn't show which way it moves a threshold.", "threshold_shift_of_all_cells_V": {"mean": -0.021, "standard_error": 0.073, "cells": 122, "mean_from_the_stack_with_no_layer": 0.248}, "r2SCAN": {"vacuum_step_hafnia_less_silica_eV": -2.706, "slab_gap_eV": 0.977, "highest_filled_state_shares": {"O": 0.96, "Si": 0.02, "Hf": 0.0, "Al": 0.01, "Ce": 0.0}, "lowest_empty_state_shares": {"O": 0.03, "Si": 0.0, "Hf": 0.0, "Al": 0.0, "Ce": 0.97}, "threshold_shift_V": 0.93, "largest_force_left_eV_per_angstrom": 0.084, "dopants": {"Al": {"effective_coordination_number": 4.17, "oxygen_bond_angstrom": 1.783, "share_of_its_oxygens_on_Si": 0.42, "share_of_its_oxygens_on_Hf": 0.62}, "Ce": {"effective_coordination_number": 4.55, "oxygen_bond_angstrom": 2.218, "share_of_its_oxygens_on_Si": 0.25, "share_of_its_oxygens_on_Hf": 0.75}}, "Si_O_Si_bridges": 40, "oxygens_on_one_Si": 17, "O_O_bonds": 0}, "structure_from_the_learned_potentials": {"cell_angstrom": [10.5, 10.5, 29.0], "elements": "O O Si O Si Si Si O O O O Si O O O O O O O Si O Si O Si O Si Si O O Si O Si O O O O O Si O O Si O Si Si O O Si O O O O Si Si O O O Si O Si O O O O O O O O Si O Si Si O O O O O Hf O O Hf Hf Hf O O Hf O O O O O Hf O O Hf Hf Hf Hf O O O O O Hf O Hf O O O Hf O O O O O O O Hf Hf Hf Hf Hf O Hf Hf O O O O O O Hf O O Hf O O O Hf O O Hf O O O O Al O O Al O Ce O Al Al Ce Al O O O O O O O O Al", "tags": "101011100100100101101010100100100100001110111010000001001110011101100010112121111111211222211212121111211221211222221111112121111111211112211111111111111111111111111", "positions_angstrom": [[3.338, 1.49, 9.973], [4.858, 1.587, 7.547], [3.856, 7.546, 10.043], [4.294, 5.002, 6.625], [5.268, 4.823, 11.164], [3.653, 2.078, 11.485], [1.583, 8.589, 11.756], [9.667, 4.363, 6.029], [8.791, 8.791, 8.173], [2.447, 2.504, 12.5], [9.619, 6.216, 7.693], [8.195, 3.984, 6.65], [6.307, 7.464, 15.578], [8.882, 0.385, 5.078], [7.023, 5.058, 6.294], [6.49, 4.207, 10.245], [2.601, 3.229, 5.813], [3.601, 7.306, 14.993], [4.388, 3.498, 11.313], [2.325, 1.642, 5.914], [7.289, 5.596, 14.637], [7.65, 1.052, 5.924], [8.598, 3.15, 13.678], [9.894, 7.629, 8.429], [2.138, 10.016, 17.297], [5.708, 5.776, 6.882], [1.197, 8.036, 6.153], [4.546, 0.826, 12.042], [0.794, 8.129, 7.751], [0.125, 5.529, 6.599], [4.67, 8.826, 10.703], [8.999, 10.402, 8.178], [2.305, 1.253, 7.517], [2.786, 9.454, 12.446], [0.942, 1.291, 5.172], [7.701, 0.554, 7.476], [5.988, 5.991, 8.469], [3.509, 1.893, 8.424], [4.834, 1.042, 15.382], [8.474, 8.632, 11.213], [2.093, 3.793, 13.491], [0.524, 9.231, 5.301], [4.347, 9.694, 12.081], [6.133, 1.975, 15.02], [9.918, 0.882, 14.782], [8.339, 3.732, 8.247], [7.988, 7.029, 15.067], [3.242, 3.494, 8.434], [4.696, 9.592, 6.99], [5.389, 7.23, 6.22], [7.774, 2.646, 5.871], [4.857, 0.524, 6.289], [4.173, 8.086, 6.898], [7.997, 6.253, 9.85], [3.883, 7.493, 8.392], [3.593, 0.827, 5.305], [7.283, 5.024, 9.115], [0.89, 7.653, 12.841], [8.898, 7.09, 10.908], [1.544, 5.079, 7.259], [6.196, 0.616, 5.39], [8.892, 0.533, 12.2], [7.098, 0.797, 14.334], [10.223, 7.31, 9.972], [0.556, 6.672, 5.532], [9.18, 0.301, 9.705], [4.44, 6.121, 10.637], [10.387, 0.167, 5.658], [2.803, 8.039, 6.037], [2.924, 4.26, 7.028], [9.394, 10.009, 11.121], [10.269, 0.291, 7.268], [5.09, 2.751, 20.595], [8.533, 0.883, 21.179], [6.147, 4.503, 22.098], [5.368, 0.995, 18.218], [1.873, 6.25, 23.075], [2.601, 6.298, 21.174], [10.283, 6.808, 19.052], [1.737, 6.154, 19.299], [6.577, 6.218, 17.558], [3.615, 1.114, 17.152], [6.954, 2.431, 16.337], [8.599, 8.056, 21.148], [9.558, 1.001, 22.853], [7.779, 4.474, 17.759], [9.668, 6.42, 14.73], [6.146, 1.003, 22.105], [8.344, 2.751, 23.2], [3.202, 8.001, 23.036], [7.035, 6.255, 21.48], [1.393, 3.138, 14.846], [0.48, 9.66, 11.215], [1.873, 9.747, 23.079], [4.075, 8.012, 21.168], [7.036, 2.752, 21.48], [1.459, 2.77, 19.385], [8.342, 6.245, 23.195], [5.029, 6.285, 20.797], [7.77, 6.553, 19.402], [9.431, 0.924, 17.214], [0.548, 1.017, 19.971], [9.56, 4.501, 22.84], [5.506, 7.658, 18.393], [6.238, 2.979, 18.072], [3.198, 0.999, 23.026], [0.121, 2.743, 22.137], [0.842, 7.867, 16.398], [7.036, 9.753, 21.483], [8.508, 4.508, 21.023], [2.633, 2.714, 21.219], [8.341, 9.747, 23.206], [0.12, 6.248, 22.139], [0.12, 9.747, 22.148], [6.145, 8.003, 22.107], [0.833, 4.496, 23.913], [4.144, 4.487, 21.152], [4.089, 1.023, 21.152], [5.975, 9.576, 18.246], [9.295, 4.891, 19.036], [4.87, 5.838, 14.5], [3.011, 4.399, 19.292], [9.558, 8.001, 22.849], [9.169, 0.964, 19.199], [3.2, 4.503, 23.025], [4.528, 9.435, 16.648], [2.613, 8.092, 19.301], [2.642, 9.781, 21.206], [7.651, 9.605, 19.459], [3.035, 1.004, 19.292], [6.068, 9.498, 15.049], [5.107, 9.734, 20.445], [0.832, 1.001, 23.922], [1.627, 9.9, 19.247], [5.495, 4.813, 18.738], [7.289, 9.766, 16.767], [0.649, 4.573, 19.979], [1.872, 2.748, 23.073], [0.831, 7.995, 23.92], [0.015, 4.959, 17.188], [2.883, 8.017, 16.64], [2.808, 6.151, 17.532], [9.913, 2.873, 18.722], [4.235, 3.035, 17.297], [0.999, 4.796, 12.906], [3.963, 4.737, 17.733], [5.08, 5.307, 16.387], [3.416, 4.646, 13.95], [0.028, 6.193, 13.145], [7.47, 2.279, 19.51], [9.535, 9.697, 16.028], [5.291, 9.153, 13.28], [10.254, 6.489, 16.404], [8.666, 1.413, 13.605], [10.389, 2.79, 16.179], [7.256, 4.241, 13.522], [2.335, 7.743, 10.556], [5.974, 5.263, 12.577], [1.724, 2.276, 17.439], [8.172, 8.596, 14.53], [5.894, 3.253, 14.099], [8.514, 7.058, 16.74], [9.062, 6.163, 12.187], [10.099, 9.42, 18.871], [8.984, 8.063, 19.411]]}, "structure_after_r2SCAN": {"cell_angstrom": [10.5, 10.5, 29.0], "elements": "O O Si O Si Si Si O O O O Si O O O O O O O Si O Si O Si O Si Si O O Si O Si O O O O O Si O O Si O Si Si O O Si O O O O Si Si O O O Si O Si O O O O O O O O Si O Si Si O O O O O Hf O O Hf Hf Hf O O Hf O O O O O Hf O O Hf Hf Hf Hf O O O O O Hf O Hf O O O Hf O O O O O O O Hf Hf Hf Hf Hf O Hf Hf O O O O O O Hf O O Hf O O O Hf O O Hf O O O O Al O O Al O Ce O Al Al Ce Al O O O O O O O O Al", "tags": "101011100100100101101010100100100100001110111010000001001110011101100010112121111111211222211212121111211221211222221111112121111111211112211111111111111111111111111", "positions_angstrom": [[3.355, 1.436, 9.962], [4.858, 1.587, 7.547], [3.893, 7.456, 10.039], [4.294, 5.002, 6.625], [5.292, 4.716, 11.171], [3.679, 1.968, 11.477], [1.618, 8.461, 11.752], [9.667, 4.363, 6.029], [8.791, 8.791, 8.173], [2.463, 2.377, 12.491], [9.619, 6.216, 7.693], [8.195, 3.984, 6.65], [6.399, 7.192, 15.617], [8.882, 0.385, 5.078], [7.023, 5.058, 6.294], [6.486, 4.139, 10.213], [2.601, 3.229, 5.813], [3.732, 7.044, 15.122], [4.42, 3.389, 11.346], [2.325, 1.642, 5.914], [7.393, 5.317, 14.689], [7.65, 1.052, 5.924], [8.612, 2.947, 13.607], [9.894, 7.629, 8.429], [2.304, 9.692, 17.399], [5.708, 5.776, 6.882], [1.197, 8.036, 6.153], [4.56, 0.71, 12.048], [0.794, 8.129, 7.751], [0.125, 5.529, 6.599], [4.693, 8.729, 10.728], [8.999, 10.402, 8.178], [2.305, 1.253, 7.517], [2.8, 9.337, 12.466], [0.942, 1.291, 5.172], [7.701, 0.554, 7.476], [5.988, 5.991, 8.469], [3.509, 1.893, 8.424], [4.979, 0.728, 15.464], [8.504, 8.542, 11.212], [2.14, 3.599, 13.55], [0.524, 9.231, 5.301], [4.359, 9.58, 12.101], [6.246, 1.702, 15.087], [9.941, 0.679, 14.8], [8.339, 3.732, 8.247], [8.054, 6.761, 15.106], [3.242, 3.494, 8.434], [4.696, 9.592, 6.99], [5.389, 7.23, 6.22], [7.774, 2.646, 5.871], [4.857, 0.524, 6.289], [4.173, 8.086, 6.898], [7.99, 6.186, 9.883], [3.883, 7.493, 8.392], [3.593, 0.827, 5.305], [7.276, 4.99, 9.1], [0.94, 7.524, 12.857], [8.934, 7.001, 10.905], [1.544, 5.079, 7.259], [6.196, 0.616, 5.39], [8.993, 0.383, 12.217], [7.186, 0.542, 14.347], [10.238, 7.246, 9.957], [0.556, 6.672, 5.532], [9.217, 0.252, 9.718], [4.491, 6.036, 10.662], [10.387, 0.167, 5.658], [2.803, 8.039, 6.037], [2.924, 4.26, 7.028], [9.447, 9.898, 11.088], [10.269, 0.291, 7.268], [5.344, 2.382, 20.636], [8.787, 0.497, 21.23], [6.407, 4.13, 22.148], [5.573, 0.642, 18.32], [2.132, 5.877, 23.124], [2.85, 5.957, 21.222], [10.467, 6.426, 19.069], [1.939, 5.8, 19.374], [6.719, 5.866, 17.625], [3.8, 0.752, 17.247], [7.108, 2.09, 16.403], [8.845, 7.676, 21.203], [9.817, 0.628, 22.902], [7.932, 4.119, 17.834], [9.746, 6.274, 14.762], [6.406, 0.63, 22.155], [8.603, 2.378, 23.249], [3.462, 7.628, 23.086], [7.295, 5.883, 21.529], [1.511, 2.846, 14.89], [0.527, 9.525, 11.187], [2.132, 9.374, 23.128], [4.358, 7.641, 21.238], [7.296, 2.379, 21.53], [1.68, 2.415, 19.452], [8.601, 5.872, 23.245], [5.287, 5.914, 20.881], [7.966, 6.187, 19.468], [9.78, 0.453, 17.274], [0.767, 0.687, 20.048], [9.819, 4.129, 22.889], [5.685, 7.317, 18.479], [6.423, 2.62, 18.16], [3.458, 0.626, 23.075], [0.381, 2.37, 22.186], [0.976, 7.547, 16.491], [7.296, 9.38, 21.533], [8.754, 4.135, 21.072], [2.886, 2.352, 21.276], [8.601, 9.374, 23.255], [0.38, 5.876, 22.189], [0.38, 9.374, 22.197], [6.405, 7.63, 22.156], [1.092, 4.123, 23.962], [4.397, 4.119, 21.19], [4.341, 0.657, 21.197], [6.183, 9.233, 18.283], [9.479, 4.523, 19.065], [4.95, 5.566, 14.581], [3.217, 4.044, 19.367], [9.818, 7.628, 22.898], [9.407, 0.585, 19.252], [3.46, 4.13, 23.074], [4.683, 9.132, 16.759], [2.8, 7.73, 19.274], [2.9, 9.386, 21.259], [7.88, 9.22, 19.488], [3.248, 0.656, 19.368], [6.116, 9.236, 15.067], [5.359, 9.369, 20.508], [1.092, 0.628, 23.971], [1.831, 9.543, 19.348], [5.657, 4.464, 18.809], [7.456, 9.48, 16.775], [0.84, 4.209, 20.003], [2.131, 2.375, 23.122], [1.091, 7.623, 23.969], [0.07, 4.624, 17.143], [2.998, 7.695, 16.791], [2.936, 5.757, 17.587], [10.121, 2.506, 18.738], [4.433, 2.678, 17.37], [1.029, 4.635, 13.067], [4.129, 4.376, 17.786], [5.22, 4.994, 16.459], [3.472, 4.412, 14.032], [0.076, 6.061, 13.155], [7.713, 1.901, 19.562], [9.599, 9.399, 15.888], [5.283, 9.021, 13.321], [10.352, 6.203, 16.436], [8.713, 1.233, 13.606], [10.58, 2.452, 16.284], [7.259, 4.0, 13.542], [2.373, 7.6, 10.579], [6.001, 5.059, 12.628], [1.928, 1.955, 17.5], [8.193, 8.327, 14.506], [5.945, 3.008, 14.217], [8.606, 6.775, 16.783], [9.138, 6.071, 12.178], [10.342, 9.045, 19.08], [9.198, 7.694, 19.464]]}, "run_times": ["melt and quench of 2 cells with the learned potential PET-MAD, 64 runs (165 atoms): 2,062 to 5,563 s each on 4 vCPUs (AMD EPYC, Intel Xeon).", "r²SCAN relaxation, 128 runs (165 atoms): 349 to 7,947 s each on 16 vCPUs (AMD EPYC, Intel Xeon).", "HSE06 single point, 4 runs (165 atoms): 695 to 924 s each on 16 vCPUs (AMD EPYC)."]}